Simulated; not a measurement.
{"formula": "Ga(NO2)(NO3)4", "space_group": "I-4", "property": "spin–orbit splittings at the band edges", "method": {"name": "r²SCAN with spin–orbit coupling", "program": "dft", "known_error": "In our tests on 11 semiconductors with no atom heavier than tellurium, r²SCAN's split-off energies were typically 5% under the measured ones (in Carrier and Wei, arXiv:cond-mat/0403409), while its gaps are usually too narrow, and its spin splittings have had only one test against measurement (Sakano et al., arXiv:1205.3005)."}, "notes": ["The bands, and so the gap, were made self-consistent with spin–orbit coupling, with no atom moved.", "Coordinates of k are in the reciprocal axes of the conventional cell.", "The remaining notes are on the crystal's structure and ground state.", "A real form can lie above another if it is made at high pressure or temperature. DFT can also misrank two forms, as r²SCAN puts rutile above anatase, and hcp Co above bcc.", "In a crystal of molecules, the gap in r²SCAN+rVV10 was typically 35 to 45% narrower than by G₀W₀ in our tests."], "structure": {"cell": {"a": 9.144, "c": 5.749}, "sites": [["Ga", "2a", 0, 0, 0], ["N", "2c", 0, 0.5, 0.25], ["N", "8g", 0.1613, 0.1591, 0.2965], ["O", "4f", 0, 0.5, 0.0558], ["O", "8g", 0.0357, 0.1682, 0.1781], ["O", "8g", 0.0398, 0.7776, 0.6978], ["O", "8g", 0.2025, 0.271, 0.387]], "relaxed_in": "r²SCAN+rVV10", "starting_structure": "a measured one from the Crystallography Open Database"}, "values": {"r²SCAN_gap_without_the_coupling_eV": 2.26, "r²SCAN_gap_with_the_coupling_eV": 2.24, "valence_top_at": "zone-boundary point k = (1, 0, 0)", "conduction_bottom_at": "Γ", "valence_spin_splitting_meV": 0, "valence_spin_splitting_coefficient_α_eV_Å": "under 0.05", "conduction_spin_splitting_meV": 0, "conduction_spin_splitting_coefficient_α_eV_Å": "under 0.05"}, "ground_state": {"method": "r²SCAN+rVV10", "program": "dft", "energy_above_hull_meV_per_atom": 6, "magnetic_order": "none"}, "notes_on_the_results": {"notes": ["Without the coupling, neither edge is a threefold level that lies clear of the other bands, so no split-off energy is given.", "Spins at the valence edge: the band's two branches lie within 1 meV of each other. Near the zone-boundary point k = (1, 0, 0) they have no splitting that is linear in k, or one with a coefficient under 0.05 eV Å.", "Spins at the conduction edge: the band's two branches lie within 1 meV of each other. Near Γ they have no splitting that is linear in k, or one with a coefficient under 0.05 eV Å.", "The remaining notes are on the crystal's structure and ground state.", "Its volume ends 9% smaller than in the measured structure from which it began. The calculation leaves out thermal and zero-point expansion.", "The crystal lies 6 meV per atom above another structure of this formula, a measured one (COD 4321398) in space group C2."]}, "run_times": {"this_property": ["r²SCAN single point (20 atoms, 45 k-points): 6 s on 4 vCPUs (Intel Xeon 6975P-C).", "r²SCAN single point (20 atoms, 160 k-points): 7 s on 16 vCPUs (Intel Xeon).", "r²SCAN single point with band energies (20 atoms, 45 k-points, bands at 42 k-points): 13 s on 4 vCPUs (Intel Xeon 6975P-C).", "r²SCAN single point with band energies (20 atoms, 45 k-points, bands at 6 k-points): 5 s on 16 vCPUs (AMD EPYC).", "r²SCAN+SOC single point with band energies (20 atoms, 45 k-points, with a search for the band edges over many further k-points): 40 s on 16 vCPUs (Intel Xeon).", "Together these used 15 vCPU-minutes."]}}